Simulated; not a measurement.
{"formula": "TlFePaO5", "space_group": "P-1", "property": "effective masses", "method": {"name": "r²SCAN+U without spin–orbit coupling or phonons, as the bare bands' conductivity masses, averaged over each edge's carriers at 300 K", "program": "The DFT code and BoltzTraP2 26.3.1"}, "notes": ["A carrier's mass is the harmonic mean over directions.", "The distance to the next band is the least at one k-point, among the states within 0.1 eV of the edge.", "The moments are held in their order, which a real crystal may have lost at 300 K. Another order, even of nearly the same energy, can halve or double a heavy mass.", "These masses can depend strongly on the U, and with the same U two codes differed by a quarter in one of our tests. Real carriers in such a crystal may hop as small polarons, which are left out.", "In reality an actinide's 5f bands are much changed by spin–orbit coupling and by correlation, which are left out, so the figures for any edge that is made of them are only a rough guide.", "Coordinates of k are in the reciprocal axes of the conventional cell.", "The remaining notes are on the crystal's structure and ground state.", "Few compounds of Pa have been made, so a missing competing phase is likelier than usual.", "In our tests on oxides, the gap in r²SCAN with a U missed measured ones by 0.5 eV on average, and was about as often too wide as too narrow.", "r²SCAN+U can choose the wrong magnetic order, or give one to a crystal that really has none."], "caution": "Some of these results are doubtful; see the notes after them.", "structure": {"cell": {"a": 6.017, "b": 6.166, "c": 8.052, "alpha": 106.06, "beta": 102.18, "gamma": 109.03}, "sites": [["Tl", "2i", 0.3361, 0.677, 0.2881], ["Fe", "2i", 0.3136, 0.6893, 0.7424], ["Pa", "1a", 0, 0, 0], ["Pa", "1b", 0, 0, 0.5], ["O", "2i", 0.046, 0.6704, 0.8302], ["O", "2i", 0.0652, 0.9059, 0.2454], ["O", "2i", 0.2749, 0.3779, 0.5912], ["O", "2i", 0.3085, 0.8829, 0.5947], ["O", "2i", 0.384, 0.1979, 0.0744]], "relaxed_in": "r²SCAN+U (U = 2.5 eV on Fe)", "starting_structure": "a calculated one from the Alexandria database"}, "values": {"electron_mass_mₑ": 1.9, "electron_masses_by_direction_mₑ": {"at 22° from [111]": 0.99, "at 8° from [1−11]": 3.1, "at 22° from [10−1]": 4.3}, "electron_density_of_states_mass_mₑ": 2.1, "effective_density_of_conduction_states_at_300_K_per_cm3": 7.8e+19, "conduction_bottom_at": "zone-boundary point k = (0, 0, 0.5)", "distance_to_the_next_conduction_band_of_its_spin_eV": 1.92, "hole_mass_mₑ": 5.9, "hole_masses_by_direction_mₑ": {"along b": 2.4, "at 10° from the normal to the bc plane": 16, "at 10° from the normal to the ab plane": 42}, "hole_density_of_states_mass_mₑ": 9.4, "effective_density_of_valence_states_at_300_K_per_cm3": 7.3e+20, "valence_top_at": "zone-boundary point k = (0.5, −0.5, 0)", "distance_to_the_next_valence_band_of_its_spin_eV": 0.74}, "ground_state": {"method": "r²SCAN+U", "program": "dft", "energy_above_hull_meV_per_atom": 165, "magnetic_order": "antiferromagnetic"}, "notes_on_the_results": {"notes": ["The gap of these bands, 0.50 eV, is well under HSE06's, 1.12, but HSE06 can overstate the gaps of such compounds, so either may be the nearer.", "The real crystal may be a metal, without these band edges.", "The remaining notes are on the crystal's structure and ground state.", "The crystal's relaxation began in space group C2/c with 16 atoms in the primitive cell, and didn't keep that symmetry."], "on_the_method": {"known_error": "We have no test on magnets or on bands as narrow as its holes', whose masses depend strongly on the functional and the U, and whose real carriers often hop as small polarons."}}, "run_times": {"this_property": ["r²SCAN+U single point with band energies, 5 runs (16 atoms, 180 k-points, spin-polarised): from 81 s (bands at 320 k-points) to 5.1 min (bands at 260 k-points) on 16 vCPUs, summing to 17 min.", "BoltzTraP2, band interpolation and Boltzmann transport (16 atoms, 4 bands, 631 irreducible k-points): 7 s on 4 vCPUs (AMD EPYC).", "Together these used 4.5 vCPU-hours."]}}